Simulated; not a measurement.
{"material": "amorphous SiO₂/largely crystalline HfO₂ with an oxide layer of V", "family": "dipole layers between amorphous silica and largely crystalline hafnia", "design": {"dopant": "V", "codopant": null, "share": 50}, "added_cations_1e14_per_cm2": {"V": 7.26}, "method": "Learned potentials made this structure. NEP89 quenched the two films, and PET-MAD relaxed them, and then, with every mass set to 25 u, melted the middle of the stack at 5000 K, held it at 3200 K for 4.5 ps, cooled it to 1400 K in 9 ps and then to 100 K, and relaxed it. r²SCAN at 500 eV (PAW, Γ point, dipole correction) then relaxed it for up to 12 steps, towards 0.12 eV/Å. Atoms tagged 0 stayed where the potentials put them, and those tagged 2 moved as one body. The undoped stacks' and crystalline oxides' values were calculated beforehand in the DFT code, with the same PAW files. A threshold shift is the vacuum step of a blank, which is the same stack with a layer of HfO₂, less this stack's.", "check_against_measurements": "This method missed its check: for six elements, differences between mean shifts were 0.32 V off, where 0.25 was allowed and predicting no change gives 0.44. That supports a large change's direction, and not its size. The other quantities are unchecked. No measured shift was compared for V.", "limits": "There is no silicon channel, gate metal or fixed charge, and the layer was put at the interface by hand. The potentials have no explicit long-range electrostatics. PET-MAD's energies favour large dipoles more than r²SCAN's do, so it probably exaggerates differences between layers. The slab's free faces can set its gap. The melt's height is fixed by an assumed volume for each oxide, which the added thickness mostly repeats.", "note": "This is one small glass. Its step scatters from glass to glass by 0.6 to 1.2 V, depending on the layer, so only the mean of many is a prediction. A state's shares are as the DFT code divides it among the atoms, and another division would give other shares.", "zero_of_the_shifts": "The blank only adds HfO₂ to HfO₂, which should shift nothing, yet its vacuum step lies 0.26 ± 0.05 V from that of the stack with no layer, for an unknown cause. So the zero of these shifts is unsure by about that much, and those from the blank were mostly more negative than the measured ones.", "threshold_shift_of_all_cells_V": {"mean": -0.254, "standard_error": 0.067, "cells": 125, "mean_from_the_stack_with_no_layer": 0.003}, "r2SCAN": {"vacuum_step_hafnia_less_silica_eV": -1.377, "slab_gap_eV": 1.649, "highest_filled_state_shares": {"O": 0.95, "Si": 0.0, "Hf": 0.05, "V": 0.0}, "lowest_empty_state_shares": {"O": 0.24, "Si": 0.0, "Hf": 0.03, "V": 0.73}, "threshold_shift_V": -0.194, "largest_force_left_eV_per_angstrom": 0.101, "dopants": {"V": {"effective_coordination_number": 3.97, "oxygen_bond_angstrom": 1.718, "share_of_its_oxygens_on_Si": 0.14, "share_of_its_oxygens_on_Hf": 0.5}}, "Si_O_Si_bridges": 46, "oxygens_on_one_Si": 4, "O_O_bonds": 0}, "structure_from_the_learned_potentials": {"cell_angstrom": [10.5, 10.5, 30.0], "elements": "O Si Si O O Si Si O O Si O O O O O O Si Si O O O O O Si O O O O O Si O O Si Si Si O O O O O Si O Si O O Si O Si O O O O O O Si Si Si O Si O Si O O O O O Si Si Si O O O O O O O Hf O O Hf Hf O Hf O Hf O O Hf O O O Hf O O Hf O Hf O O Hf O O O O Hf O O O Hf Hf O O O Hf O Hf O Hf O O O Hf O Hf O Hf O O O Hf O O Hf O O Hf O Hf O O O Hf O O V V O O O O O O O O O V O V V V O O O O O V O O V O O O", "tags": "0111011010010010000011001111000001011000110100110100011000110100110110001221211212112121121222211112112222122112222121112112211212111221221121221111111111111111111111111111", "positions_angstrom": [[3.617, 1.126, 7.372], [0.541, 1.105, 11.441], [8.306, 1.848, 11.673], [8.119, 1.095, 10.243], [2.63, 7.328, 5.545], [7.98, 4.816, 11.989], [3.147, 1.925, 11.53], [6.095, 4.151, 5.782], [9.697, 8.035, 10.85], [1.507, 3.139, 6.168], [9.418, 0.23, 5.999], [1.61, 8.256, 9.744], [2.141, 4.634, 5.929], [0.182, 6.115, 5.991], [6.076, 2.889, 10.141], [10.441, 2.784, 5.836], [6.279, 2.517, 5.972], [1.749, 6.162, 6.321], [7.219, 9.412, 6.851], [8.988, 1.961, 7.922], [3.73, 0.665, 12.412], [9.655, 1.138, 12.314], [2.459, 2.173, 5.271], [8.832, 9.543, 6.952], [6.395, 4.503, 12.207], [3.823, 8.966, 10.609], [7.251, 7.607, 13.687], [2.349, 5.93, 17.286], [9.32, 8.074, 6.556], [2.61, 7.685, 8.641], [4.846, 8.746, 6.312], [6.202, 2.205, 7.571], [6.778, 5.261, 6.773], [8.66, 6.864, 14.032], [9.443, 6.507, 6.927], [0.149, 1.294, 9.877], [8.721, 3.43, 11.568], [1.699, 2.822, 7.763], [9.465, 6.393, 8.559], [7.808, 2.2, 5.521], [0.24, 7.35, 11.984], [5.549, 7.288, 11.331], [3.26, 8.761, 6.088], [0.173, 5.912, 11.146], [5.09, 1.649, 5.256], [9.194, 1.832, 6.297], [3.081, 1.653, 9.919], [2.232, 8.925, 11.068], [9.324, 9.931, 8.45], [8.107, 5.868, 10.758], [3.969, 6.852, 8.954], [2.619, 8.9, 7.566], [6.53, 4.688, 8.272], [1.429, 10.25, 11.473], [5.835, 3.072, 11.727], [3.077, 2.262, 8.399], [6.088, 8.315, 7.218], [6.265, 6.781, 6.728], [9.465, 6.544, 10.165], [1.61, 2.232, 11.958], [3.602, 1.123, 5.741], [4.234, 3.049, 11.967], [8.343, 5.433, 6.428], [1.749, 6.509, 7.929], [6.652, 9.632, 12.05], [8.38, 2.667, 17.415], [5.746, 3.326, 8.65], [9.266, 0.916, 9.121], [4.899, 7.839, 9.959], [5.972, 8.356, 8.851], [3.092, 10.142, 5.238], [4.138, 3.494, 8.499], [8.171, 9.302, 17.275], [0.309, 7.886, 22.738], [0.358, 9.637, 24.693], [6.994, 4.298, 19.332], [1.724, 9.635, 23.218], [1.565, 7.799, 19.204], [4.212, 6.152, 20.903], [6.972, 2.628, 23.237], [0.151, 7.792, 20.629], [5.561, 0.883, 22.748], [7.888, 2.476, 19.393], [4.109, 7.925, 19.011], [9.564, 4.38, 24.329], [2.096, 4.33, 19.427], [8.416, 9.633, 24.758], [0.25, 4.332, 20.588], [8.88, 7.007, 15.635], [8.084, 4.378, 22.95], [6.573, 2.58, 21.128], [6.972, 6.13, 23.236], [3.159, 9.633, 24.752], [8.418, 6.133, 24.758], [1.723, 2.634, 23.215], [4.23, 9.606, 20.844], [5.403, 7.875, 20.637], [4.124, 2.926, 20.467], [6.818, 1.912, 12.384], [6.976, 9.63, 23.232], [4.695, 5.192, 18.637], [2.8, 9.966, 17.243], [5.602, 2.629, 24.709], [5.557, 4.378, 22.75], [1.722, 6.135, 23.218], [2.838, 7.886, 22.934], [1.495, 6.109, 21.067], [8.087, 7.88, 22.945], [9.562, 7.882, 24.328], [5.432, 4.5, 20.633], [9.398, 9.404, 20.649], [5.558, 7.874, 22.75], [8.417, 2.628, 24.762], [9.564, 0.882, 24.327], [5.603, 6.127, 24.709], [10.241, 3.048, 17.336], [0.307, 4.384, 22.737], [7.809, 9.736, 19.404], [6.468, 0.884, 19.162], [0.442, 4.314, 16.012], [0.36, 2.635, 24.694], [5.13, 0.977, 20.693], [9.429, 2.674, 20.8], [4.305, 4.383, 24.33], [5.602, 9.631, 24.699], [2.894, 6.243, 19.27], [6.768, 6.124, 21.085], [2.841, 0.883, 22.932], [6.977, 7.855, 19.308], [4.306, 7.882, 24.33], [0.821, 10.262, 18.707], [6.682, 9.699, 21.111], [2.782, 9.448, 19.37], [2.837, 4.387, 22.934], [0.358, 6.133, 24.695], [0.08, 0.849, 20.526], [0.312, 0.888, 22.736], [4.307, 0.882, 24.329], [8.532, 5.373, 13.416], [1.532, 2.506, 21.119], [8.089, 0.881, 22.942], [8.04, 6.043, 19.328], [3.16, 2.634, 24.745], [3.16, 6.136, 24.75], [6.01, 8.371, 12.718], [9.28, 8.114, 16.932], [0.888, 2.208, 18.904], [5.562, 3.496, 16.489], [7.244, 5.937, 17.39], [3.245, 2.67, 17.635], [1.769, 7.869, 12.211], [2.309, 10.133, 14.465], [1.786, 6.256, 14.661], [1.463, 9.671, 21.069], [3.196, 3.861, 15.245], [3.786, 10.493, 14.037], [9.494, 6.098, 20.774], [2.567, 2.605, 19.41], [5.7, 5.251, 17.156], [1.962, 5.184, 15.807], [4.337, 1.261, 15.2], [9.522, 7.416, 18.497], [0.223, 8.895, 16.401], [4.96, 6.124, 16.068], [9.062, 0.823, 19.17], [4.078, 2.743, 16.144], [9.734, 4.457, 18.819], [4.702, 8.986, 13.794], [1.166, 10.293, 17.038], [0.679, 1.312, 16.468], [3.274, 0.95, 19.528], [9.978, 7.526, 13.39]]}, "structure_after_r2SCAN": {"cell_angstrom": [10.5, 10.5, 30.0], "elements": "O Si Si O O Si Si O O Si O O O O O O Si Si O O O O O Si O O O O O Si O O Si Si Si O O O O O Si O Si O O Si O Si O O O O O O Si Si Si O Si O Si O O O O O Si Si Si O O O O O O O Hf O O Hf Hf O Hf O Hf O O Hf O O O Hf O O Hf O Hf O O Hf O O O O Hf O O O Hf Hf O O O Hf O Hf O Hf O O O Hf O Hf O Hf O O O Hf O O Hf O O Hf O Hf O O O Hf O O V V O O O O O O O O O V O V V V O O O O O V O O V O O O", "tags": "0111011010010010000011001111000001011000110100110100011000110100110110001221211212112121121222211112112222122112222121112112211212111221221121221111111111111111111111111111", "positions_angstrom": [[3.617, 1.126, 7.372], [0.533, 0.978, 11.476], [8.285, 1.654, 11.665], [8.092, 0.974, 10.21], [2.63, 7.328, 5.545], [8.049, 4.596, 11.958], [3.158, 1.816, 11.536], [6.095, 4.151, 5.782], [9.77, 7.83, 10.97], [1.507, 3.139, 6.168], [9.418, 0.23, 5.999], [1.614, 8.26, 9.74], [2.141, 4.634, 5.929], [0.182, 6.115, 5.991], [6.08, 2.849, 10.129], [10.441, 2.784, 5.836], [6.279, 2.517, 5.972], [1.749, 6.162, 6.321], [7.219, 9.412, 6.851], [8.988, 1.961, 7.922], [3.776, 0.531, 12.377], [9.628, 0.951, 12.324], [2.459, 2.173, 5.271], [8.832, 9.543, 6.952], [6.459, 4.358, 12.224], [3.861, 8.888, 10.646], [7.541, 7.348, 13.6], [2.701, 5.167, 17.31], [9.32, 8.074, 6.556], [2.61, 7.685, 8.641], [4.846, 8.746, 6.312], [6.202, 2.205, 7.571], [6.778, 5.261, 6.773], [8.87, 6.498, 14.01], [9.443, 6.507, 6.927], [0.144, 1.228, 9.917], [8.741, 3.211, 11.503], [1.699, 2.822, 7.763], [9.465, 6.393, 8.559], [7.808, 2.2, 5.521], [0.399, 7.091, 11.973], [5.682, 7.187, 11.237], [3.26, 8.761, 6.088], [0.332, 5.731, 11.017], [5.09, 1.649, 5.256], [9.194, 1.832, 6.297], [3.072, 1.623, 9.915], [2.266, 8.838, 11.086], [9.324, 9.931, 8.45], [8.22, 5.673, 10.762], [3.969, 6.852, 8.954], [2.619, 8.9, 7.566], [6.53, 4.688, 8.272], [1.417, 10.118, 11.538], [5.841, 2.956, 11.719], [3.077, 2.262, 8.399], [6.088, 8.315, 7.218], [6.265, 6.781, 6.728], [9.55, 6.398, 10.166], [1.621, 2.084, 12.005], [3.602, 1.123, 5.741], [4.245, 2.938, 11.982], [8.343, 5.433, 6.428], [1.749, 6.509, 7.929], [6.996, 9.429, 11.98], [8.797, 1.884, 17.488], [5.746, 3.326, 8.65], [9.269, 0.901, 9.115], [4.923, 7.8, 9.947], [5.972, 8.356, 8.851], [3.092, 10.142, 5.238], [4.138, 3.494, 8.499], [8.51, 8.646, 17.324], [0.693, 7.072, 22.763], [0.742, 8.824, 24.718], [7.417, 3.497, 19.38], [2.108, 8.822, 23.243], [1.942, 7.015, 19.216], [4.595, 5.341, 20.921], [7.357, 1.815, 23.262], [0.549, 7.001, 20.664], [5.945, 0.07, 22.773], [8.254, 1.64, 19.428], [4.488, 7.13, 19.032], [9.948, 3.566, 24.354], [2.534, 3.534, 19.465], [8.8, 8.82, 24.783], [0.643, 3.546, 20.596], [9.024, 6.484, 15.618], [8.468, 3.565, 22.975], [6.948, 1.762, 21.151], [7.356, 5.316, 23.261], [3.543, 8.82, 24.778], [8.802, 5.319, 24.783], [2.107, 1.821, 23.241], [4.601, 8.808, 20.856], [5.773, 7.068, 20.664], [4.503, 2.122, 20.52], [6.793, 1.756, 12.356], [7.36, 8.817, 23.257], [5.117, 4.423, 18.658], [3.149, 9.162, 17.223], [5.986, 1.815, 24.734], [5.941, 3.565, 22.775], [2.106, 5.322, 23.243], [3.223, 7.072, 22.959], [1.888, 5.308, 21.08], [8.471, 7.067, 22.97], [9.947, 7.068, 24.353], [5.828, 3.702, 20.657], [9.791, 8.587, 20.692], [5.942, 7.061, 22.775], [8.801, 1.815, 24.787], [9.949, 0.069, 24.352], [5.987, 5.314, 24.734], [10.634, 2.317, 17.353], [0.691, 3.571, 22.762], [8.196, 8.912, 19.456], [6.842, 0.055, 19.192], [0.736, 3.625, 15.994], [0.744, 1.821, 24.719], [5.515, 0.163, 20.719], [9.823, 1.908, 20.8], [4.69, 3.569, 24.356], [5.986, 8.818, 24.724], [3.275, 5.462, 19.277], [7.15, 5.321, 21.109], [3.225, 0.07, 22.957], [7.339, 7.045, 19.329], [4.69, 7.068, 24.356], [1.2, 9.499, 18.726], [7.055, 8.888, 21.143], [3.17, 8.663, 19.356], [3.221, 3.574, 22.959], [0.743, 5.319, 24.72], [0.464, 0.047, 20.554], [0.696, 0.075, 22.761], [4.691, 0.068, 24.354], [8.684, 5.031, 13.38], [1.934, 1.682, 21.137], [8.474, 0.068, 22.967], [8.439, 5.251, 19.349], [3.544, 1.821, 24.77], [3.544, 5.322, 24.775], [6.335, 8.152, 12.607], [9.59, 7.451, 16.952], [1.257, 1.458, 18.932], [5.928, 2.828, 16.461], [7.691, 5.125, 17.41], [3.626, 1.927, 17.66], [1.896, 7.69, 12.166], [2.572, 9.67, 14.389], [2.056, 5.658, 14.715], [1.855, 8.878, 21.078], [3.493, 3.243, 15.271], [3.992, 10.158, 13.895], [9.885, 5.313, 20.794], [2.953, 1.811, 19.486], [6.108, 4.538, 17.173], [2.228, 4.524, 15.804], [4.64, 0.7, 15.18], [9.857, 6.702, 18.489], [0.539, 8.197, 16.388], [5.387, 5.496, 16.144], [9.43, 0.005, 19.25], [4.402, 2.135, 16.169], [10.207, 3.756, 18.812], [4.98, 8.716, 13.605], [1.526, 9.552, 17.05], [1.07, 0.585, 16.493], [3.692, 0.164, 19.503], [10.248, 7.095, 13.441]]}, "run_times": ["melt and quench of 2 cells with the learned potential PET-MAD, 64 runs (172 atoms): 2,081 to 5,936 s each on 4 vCPUs (AMD EPYC, Intel Xeon).", "r²SCAN relaxation, 128 runs (172 atoms): 104 to 733 s each on 16 vCPUs (AMD EPYC, Intel Xeon).", "HSE06 single point, 4 runs (172 atoms): 557 to 805 s each on 16 vCPUs (AMD EPYC)."]}